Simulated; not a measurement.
{"formula": "Rb2PbPdBr6", "space_group": "Fm-3m", "property": "refractive index and optical absorption", "method": {"name": "r²SCAN+rVV10 by independent particles, moved to HSE06's gap, without excitons, local fields, phonons or spin–orbit coupling", "program": "dft", "known_error": "We have no test on magnets, and in our tests on 54 other crystals with direct gaps over 1.2 eV, it missed the refractive index measured below the gap by 3% on average."}, "notes": ["Spin–orbit coupling, which is left out, may change the gap and this spectrum.", "The onsets share the error of HSE06's gap. In our one test on a magnet of a 4d or 5d metal HSE06's gap was about 2 eV wider than the measured one, and in 44 magnetic insulators of 3d metals it missed by 0.7 eV on average.", "The remaining notes are on the crystal's structure and ground state.", "Without a U, the gap in r²SCAN+rVV10 of a compound with moments on an open d shell can be several times too narrow.", "r²SCAN+rVV10 can choose the wrong magnetic order, or give one to a crystal that really has none."], "caution": "Some of these results are doubtful; see the notes after them.", "values": {"refractive_index_at_long_wavelengths": 2.98, "electronic_permittivity": 8.89, "refractive_index_at_589_nm": 0.77, "abbe_number": null, "onset_of_direct_absorption_at_1_per_μm_eV": 1.06, "onset_above_band_gap_eV": 0.06, "onset_of_direct_absorption_at_10_per_μm_eV": 1.33, "direct_absorption_at_589_nm_per_μm": 40, "efficiency_of_an_ideal_solar_cell_0.5_μm_thick_by_direct_absorption_percent": 29.2}, "structure": {"cell": {"a": 11.029}, "sites": [["Rb", "8c", 0.25, 0.25, 0.25], ["Pb", "4a", 0, 0, 0], ["Pd", "4b", 0.5, 0.5, 0.5], ["Br", "24e", 0.2627, 0, 0]], "relaxed_in": "r²SCAN+rVV10", "starting_structure": "a calculated one from the Open Quantum Materials Database"}, "ground_state": {"method": "r²SCAN+rVV10", "program": "dft", "energy_above_hull_meV_per_atom": 65, "magnetic_order": "antiferromagnetic", "kind_of_order_is_decided_in_this_method": false}, "notes_on_the_results": {"notes": ["Every transition is moved up by 0.63 eV, which makes the least direct gap 1.06 eV, as in HSE06. The band gap in HSE06 is 1.00 eV, and without phonons nothing is absorbed between the two.", "The transition across r²SCAN+rVV10's least direct gap is weak: its Kane energy 2|p|²/m is 0.94 eV, as a mean over polarisations. The first transition at that point whose mean Kane energy is 1 eV or more lies 0.40 eV higher.", "Some polarisation reaches 1 per μm at 1.06 eV, and at 1.21 eV all of them do, a spread of 0.15 eV.", "Up to 8 eV, the mean ε₂, smoothed by 0.1 eV, has peaks of 23 at 1.6 eV, 3.9 at 2.9 eV and 3.1 at 5.4 eV.", "Light of 589 nm lies above the direct gap, so the index there is the real part of a complex one, which we haven't tested and which can change fast with the wavelength. The mean index rises by 0.5064 from 656 to 486 nm, for an Abbe number of -0.5, which doesn't count, since the crystal absorbs at or near those wavelengths.", "Sunlight (AM1.5G) offers 48.1 mA/cm² above the band gap of 1.00 eV, of which a film 500 nm thick on a mirror, with no reflection at its front, absorbs 44.6 by direct transitions. With only the radiative loss of a perfect absorber with that gap, a film's efficiency would be 29.2%. That is as uncertain as the absorption near the edge.", "The shift exceeds the gap that it corrects, so the strength of the absorption near the edge is uncertain. Where that absorption is strong, the index is uncertain too, even at long wavelengths. In a magnet one shift for all transitions is crude, and those within an ion's own shell, which colour many such crystals, are missing. Its magnetic order, with its orbitals, has less symmetry than the given structure, and so adds to any difference between polarisations. Domains, or warmth, would average that part out. With Pb, spin–orbit coupling could lower the edge by anything from almost nothing to about 1.2 eV, and no value from this spectrum is corrected for that. If p, d or f levels of Pb form a band edge, spin–orbit coupling mixes them, which can brighten a weak or forbidden transition, though not one that parity forbids, and can shrink the spread between polarisations.", "The order of its spins splits polarisations that the given structure makes alike, so the spread of the onsets is unsure, and the birefringence may owe something to that order.", "The remaining notes are on the crystal's structure and ground state.", "The magnetic order is undecided, since the states that were compared may fill their orbitals differently.", "In its magnetic order, a distortion strains the crystal by up to 0.4% and shifts atoms by up to 0.03 Å, which is averaged out in the structure that is given."]}, "run_times": {"this_property": ["HSE06 single point with band energies (20 atoms, 16 k-points, bands at 4 k-points, spin-polarised): 79 s on 16 vCPUs (Intel Xeon).", "r²SCAN+rVV10 single point with independent-particle optics (20 atoms, 64 k-points, 217 bands, k·p interpolation between the k-points, spin-polarised): 81 s on 16 vCPUs (Intel Xeon).", "r²SCAN+rVV10 single point with independent-particle optics (20 atoms, 64 k-points, 1 k-point for the optics, 37 empty bands, spin-polarised): 38 s on 16 vCPUs (Intel Xeon).", "Together these used 53 vCPU-minutes."]}}